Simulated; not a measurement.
{"formula": "Rb3CePu2Te6", "space_group": "C2/m", "property": "magnetic ground state among collinear orders", "method": {"name": "r²SCAN+rVV10", "program": "dft", "known_error": "On compounds of Ce, Yb and the actinides in our tests, it told rightly whether a magnet has a net moment or is an antiferromagnet in 29 of 41, and gave moments to 30 of 43 that have no magnetic order. Its competing phases and elements may have used any of our builds. Put on one zero, their energies agreed within 0.13 meV per atom in nine of ten, but about one magnetic run in fifty ended in another state."}, "notes": ["The moments are spins alone, and a site's is that within a sphere whose radius is about 0.4 of its atom's shortest bond.", "A label such as Te1 counts that element's sites, in the structure's order.", "r²SCAN leaves the 4f electron of trivalent Ce at the Fermi level, which can make an insulator a metal. A partly filled 4f shell has several states in r²SCAN, and a calculation can end in one that is up to 0.1 eV per atom above the lowest.", "A partly filled 5f shell has several states in r²SCAN, and a calculation can end in one that is up to 0.1 eV per atom above the lowest, with another gap and another ranking of the magnetic orders.", "The moments on plutonium are the spins alone, without the orbital moment, which opposes the spin and is usually as large or larger. The real moments on plutonium, and their order, may be quite different, or they may vanish. With five 5f electrons plutonium's real moment is about 1 μB at most, and with six it is zero, so a larger spin here doesn't mean a larger real moment.", "Spin–orbit coupling, which is left out, splits the 5f bands of plutonium, and may change the band gap markedly.", "Beside the open 4f shell of trivalent Ce, Eu or Yb, the gap in r²SCAN+rVV10 usually opens at the 4f levels, and was 4 to 8 times too narrow in our tests on five oxides.", "The moment on Ce is the spin alone, without the orbital moment, which opposes the spin and is usually larger."], "caution": "Some of these results are doubtful; see the notes after them.", "values": {"magnetic_order": "antiferromagnetic", "kind_of_order_is_decided_in_this_method": true, "net_moment_μB_per_formula_unit": 0.0, "site_moments_μB": {"Ce": [1.04, -1.04], "Pu": [4.98, -4.98], "Te1": [0.05, -0.05], "Te2": [0.05, -0.05, 0.0]}, "list_of_orders": [{"order": "the ground state's order (spins opposed in none of the Pu–Pu pairs at 4.61 Å, half at 4.65 Å and all at 8.79 Å)", "energy_meV_per_magnetic_atom": -69}, {"order": "spins opposed in none of the Pu–Pu pairs at 4.61 Å, all at 4.65 Å and all at 8.79 Å", "energy_meV_per_magnetic_atom": -66}, {"order": "spins opposed in none of the Pu–Pu pairs at 4.61 Å, half at 4.65 Å and none at 8.79 Å", "energy_meV_per_magnetic_atom": -5.6}, {"order": "spins opposed in all of the Pu–Pu pairs at 4.61 Å, none at 4.65 Å and all at 8.79 Å", "energy_meV_per_magnetic_atom": -4.9}, {"order": "parallel spins", "energy_meV_per_magnetic_atom": 0}]}, "structure": {"cell": {"a": 8.032, "b": 13.89, "c": 8.794, "beta": 107.66}, "sites": [["Rb", "2a", 0, 0, 0], ["Rb", "4g", 0, 0.3345, 0], ["Ce", "2d", 0, 0.5, 0.5], ["Pu", "4h", 0, 0.1668, 0.5], ["Te", "4i", 0.2313, 0, 0.7049], ["Te", "8j", 0.2371, 0.3314, 0.7054]], "relaxed_in": "r²SCAN+rVV10", "starting_structure": "a calculated one from the Alexandria database"}, "ground_state": {"method": "r²SCAN+rVV10", "program": "dft", "energy_above_hull_meV_per_atom": 0}, "notes_on_the_results": {"notes": ["By their coarse meshes of k-points, the list's energies can be several meV off.", "Pu spins are opposed in 1/3 of the Pu–Pu pairs at 4.63 Å. Ce spins are opposed in 2/3 of the Ce–Ce pairs at 8.03 Å and in none at 8.79 Å. The spins form (110) layers 2.2 Å apart, three up and three down.", "This is the lowest state found from 18 collinear starts. The list's distances and energies, per Ce or Pu atom, are from rougher runs with fewer k-points, on the structure relaxed from parallel spins. With the two compared states relaxed and with the full k-points, this state lies 4.7 meV per Ce or Pu atom below parallel spins. The list leaves out further states, from −0.5 up.", "The list's differences are far larger than the final runs', so its states probably have other fillings of the orbitals, and those differences aren't couplings of the spins.", "A further run with spin–orbit coupling didn't finish."]}}